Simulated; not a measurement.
{"formula": "KYHgSe3", "space_group": "Cmcm", "property": "effective masses", "method": {"name": "r²SCAN+rVV10 without spin–orbit coupling or phonons, as the bare bands' conductivity masses, averaged over each edge's carriers at 300 K", "program": "The DFT code and BoltzTraP2 26.3.1", "known_error": "In our tests against HSE06 with spin–orbit coupling, r²SCAN's mean masses were 8% off for the electrons of 12 semiconductors and 13% off for the holes of nine, which were mostly too light."}, "notes": ["A carrier's mass is the harmonic mean over directions.", "The distance to the next band is the least at one k-point, among the states within 0.1 eV of the edge.", "Spin–orbit coupling on its heavy atoms can change the masses markedly.", "The remaining notes are on the crystal's structure and ground state.", "The gap in r²SCAN+rVV10 is typically 20 to 30% too narrow, by our tests.", "With spin–orbit coupling a gap in r²SCAN+rVV10 is usually too narrow, so it needn't be nearer the real one than the gap without."], "values": {"electron_mass_mₑ": 0.26, "electron_masses_by_direction_mₑ": {"along a": 0.22, "along c": 0.24, "along b": 0.36}, "electron_density_of_states_mass_mₑ": 0.25, "effective_density_of_conduction_states_at_300_K_per_cm3": 3.2e+18, "conduction_bottom_at": "Γ", "distance_to_the_next_conduction_band_eV": 0.92, "hole_mass_mₑ": 0.73, "hole_masses_by_direction_mₑ": {"along a": 0.33, "along c": 1.6, "along b": 2.2}, "hole_density_of_states_mass_mₑ": 1.0, "effective_density_of_valence_states_at_300_K_per_cm3": 2.6e+19, "valence_top_at": "Γ", "distance_to_the_next_valence_band_eV": 0.02}, "structure": {"cell": {"a": 4.201, "b": 14.551, "c": 11.001}, "sites": [["K", "4c", 0, 0.2518, 0.25], ["Y", "4a", 0, 0, 0], ["Hg", "4c", 0, 0.5457, 0.25], ["Se", "4c", 0, 0.9272, 0.25], ["Se", "8f", 0, 0.367, 0.5449]], "relaxed_in": "r²SCAN+rVV10", "starting_structure": "a calculated one from the Open Quantum Materials Database"}, "ground_state": {"method": "r²SCAN+rVV10", "program": "dft", "energy_above_hull_meV_per_atom": 41, "magnetic_order": "none"}, "run_times": {"this_property": ["r²SCAN+rVV10 single point with band energies, 6 runs (12 atoms, 24 k-points): from 9 s (bands at 42 k-points) to 20 s (bands at 127 k-points) on 16 vCPUs, summing to 92 s.", "BoltzTraP2, band interpolation and Boltzmann transport (12 atoms, 5 bands, 498 irreducible k-points): 11 s on 4 vCPUs (AMD EPYC).", "Together these used 25 vCPU-minutes."]}}